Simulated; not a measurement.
{"formula": "C24H16Mo3N4O9", "space_group": "C2", "property": "spin–orbit splittings at the band edges", "method": {"name": "r²SCAN with spin–orbit coupling", "program": "dft", "known_error": "In our tests on 11 semiconductors with no atom heavier than tellurium, r²SCAN's split-off energies were typically 5% under the measured ones (in Carrier and Wei, arXiv:cond-mat/0403409), while its gaps are usually too narrow, and its spin splittings have had only one test against measurement (Sakano et al., arXiv:1205.3005)."}, "notes": ["The bands, and so the gap, were made self-consistent with spin–orbit coupling, with no atom moved.", "Coordinates of k are in the reciprocal axes of the conventional cell.", "The remaining notes are on the crystal's structure and ground state.", "The gap in r²SCAN+rVV10 is typically 20 to 30% too narrow, by our tests."], "structure": {"cell": {"a": 14.959, "b": 9.612, "c": 10.152, "beta": 118.85}, "sites": [["N", "4c", 0.0271, 0, 0.3574], ["N", "4c", 0.155, 0.8698, 0.763], ["H", "4c", 0.0472, 0.4016, 0.3564], ["H", "4c", 0.0916, 0.5751, 0.0828], ["H", "4c", 0.0947, 0.3122, 0.0907], ["H", "4c", 0.1429, 0.416, 0.7672], ["H", "4c", 0.1834, -0.0059, 0.4609], ["H", "4c", 0.2045, 0.25, 0.4699], ["H", "4c", 0.1911, 0.7968, 0.1355], ["H", "4c", 0.2409, 0.6907, 0.8135], ["Mo", "2a", 0, 0.9505, 0], ["Mo", "4c", 0.0027, 0.7585, 0.3167], ["C", "4c", 0.0423, 0.289, 0.3577], ["C", "4c", 0.0546, 0.2262, 0.7045], ["C", "4c", 0.0582, 0.0795, 0.7022], ["C", "4c", 0.1174, 0.0621, 0.4161], ["C", "4c", 0.1283, 0.2068, 0.4189], ["C", "4c", 0.1475, 0.3036, 0.7658], ["C", "4c", 0.1546, 0.0104, 0.7634], ["C", "4c", 0.1623, 0.5167, 0.1262], ["C", "4c", 0.1634, 0.3737, 0.1298], ["C", "4c", 0.2388, 0.2375, 0.8199], ["C", "4c", 0.2433, 0.8033, 0.8147], ["C", "4c", 0.2451, 0.0897, 0.8201], ["O", "2b", 0, 0.7592, 0.5], ["O", "4c", 0.0303, 0.836, 0.8842], ["O", "4c", 0.0556, 0.6031, 0.7575], ["O", "4c", 0.1032, 0.0541, 0.1076], ["O", "4c", 0.1304, 0.7377, 0.3786]], "relaxed_in": "r²SCAN+rVV10", "starting_structure": "a measured one from the Crystallography Open Database"}, "values": {"r²SCAN_gap_without_the_coupling_eV": 2.71, "r²SCAN_gap_with_the_coupling_eV": 2.69, "valence_top_at": "zone-boundary point k = (1, 0, 0)", "conduction_bottom_at": "near k = (0, 0, 0.33)", "valence_spin_splitting_meV": 0, "valence_spin_splitting_coefficient_α_eV_Å": "under 0.05", "conduction_spin_splitting_meV": 41, "conduction_spin_splitting_coefficient_α_eV_Å": 0.19}, "ground_state": {"method": "r²SCAN+rVV10", "program": "dft", "energy_above_hull_meV_per_atom": 193, "magnetic_order": "none"}, "notes_on_the_results": {"notes": ["Without the coupling, neither edge is a threefold level that lies clear of the other bands, so no split-off energy is given.", "Spins at the valence edge: the band's two branches lie within 1 meV of each other. Near the zone-boundary point k = (1, 0, 0) they have no splitting that is linear in k, or one with a coefficient under 0.05 eV Å.", "Spins at the conduction edge: the band's two branches lie 41 meV apart. The edge lies 0.118 Å⁻¹ from the zone-boundary point k = (0, 0, 0.5), where time reversal makes them meet, and 13 meV lower than the band there. Near that point they part by 2αk, with a linear coefficient α of 0.19 eV Å roughly along [0 0 1] and next to nothing across it. The spins keep mostly to one axis, roughly along [2 0 3]. Their component along it makes up 94% of their squared length, with each direction of k weighted by its splitting squared. Rashba's pattern makes up 19% of the spins' squared length, with the same weights."]}, "run_times": {"this_property": ["r²SCAN single point, 2 runs (56 atoms): 17 s (18 k-points) and 30 s (60 k-points) on 16 vCPUs (AMD EPYC).", "r²SCAN single point with band energies, 3 runs (56 atoms, 18 k-points): from 18 s (bands at 17 k-points) to 39 s (bands at 55 k-points) on 16 vCPUs (AMD EPYC), summing to 87 s.", "r²SCAN+SOC single point with band energies (56 atoms, 18 k-points, with a search for the band edges over many further k-points): 2.5 min on 16 vCPUs (AMD EPYC).", "Together these used 76 vCPU-minutes."]}}